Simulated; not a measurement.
{"formula": "NaCuZrTe3", "space_group": "Pnma", "property": "relaxed structure and formation energy", "method": {"name": "r²SCAN+rVV10", "program": "dft"}, "notes": ["A learned potential took the relaxation's first steps, and DFT finished it. No distortion of lower symmetry was looked for, except any that an order of spins or orbitals brings, so the crystal may be unstable against one.", "The values with spin–orbit coupling rest on a further run, with no atom moved. All the others leave it out. The states at the Fermi level that it has with the coupling are averaged over about 0.1 eV.", "The hull is built from a list of measured and predicted phases of these elements, in the same method. Most of those were relaxed by a learned potential and then loosely by DFT, which in a few left the potential's cell as it was.", "In our tests the cohesive energies of 22 transition metals missed by 0.4 eV per atom on average, and a compound carries its elements' errors in proportion.", "A label such as Te1 counts that element's sites, in the structure's order.", "The formation energy is relative to bcc Na, fcc Cu, ω-Zr (lower in r²SCAN+rVV10 than its usual form) and trigonal Te.", "Our list of phases has no other structure of this formula, so none was compared.", "r²SCAN+rVV10 puts Cu's and Ag's filled d levels too high, so such a compound's gap is typically 0.6 to 1.1 eV too narrow, and can close.", "With spin–orbit coupling a gap in r²SCAN+rVV10 is usually too narrow, so it needn't be nearer the real one than the gap without."], "caution": "Some of these results are doubtful; see the notes after them.", "values": {"formation_energy_eV_per_atom": -0.869, "energy_above_hull_meV_per_atom": 0, "cohesive_energy_eV_per_atom": 4.0, "band_gap_eV": 0.17, "gap_is_direct": true, "least_direct_gap_eV": 0.17, "density_g_per_cm3": 5.76, "volume_Å3_per_atom": 26.94, "magnetic_order": "none", "formation_energy_with_spin_orbit_eV_per_atom": -0.862, "band_gap_with_spin_orbit_eV": 0.0, "states_at_fermi_level_with_spin_orbit_per_eV_per_atom": 0.03, "dimensions_of_bonding": 3, "is_polar": false, "nearest_neighbours_Å": {"Cu–Te": 2.61, "Zr–Te": 2.81, "Na–Te": 3.18}, "neighbours": {"Na": "7 Te (6 at 3.18 to 3.24 and 1 at 3.81 Å) and 3 Cu (1 at 3.70 and 2 at 3.78 Å) [1 more Te at 4.40 Å]", "Cu": "4 Te (1 at 2.61, 2 at 2.64 and 1 at 2.69 Å), 2 Cu at 2.87 Å and 2 Zr at 3.22 Å [CuTe₄ tetrahedron, angles 100 to 115°]", "Zr": "6 Te at 2.81 to 3.02 Å and 2 Cu at 3.22 Å [ZrTe₆ octahedron, angles 82 to 101°]", "Te1": "3 Zr (2 at 2.94 and 1 at 3.02 Å) and 2 Na at 3.18 Å", "Te2": "1 Cu at 2.61 Å, 2 Zr at 2.89 Å and 3 Na (2 at 3.24 and 1 at 3.81 Å)", "Te3": "3 Cu (2 at 2.64 and 1 at 2.69 Å), 1 Zr at 2.81 Å and 2 Na at 3.21 Å"}, "lowest_mixture_of_other_formulas": [{"formula": "Cu2ZrTe3", "space_group": "C2/m", "share_of_atoms": 0.5, "formation_energy_eV_per_atom": -0.595, "structure_is_from": "the Materials Project"}, {"formula": "Na2ZrTe3", "space_group": "C2/m", "share_of_atoms": 0.5, "formation_energy_eV_per_atom": -1.127, "structure_is_by_analogy": true}], "energy_above_that_mixture_meV_per_atom": -8}, "structure": {"cell": {"a": 14.403, "b": 4.078, "c": 11.009}, "sites": [["Na", "4c", 0.2256, 0.25, 0.0506], ["Cu", "4c", 0.4928, 0.25, 0.5915], ["Zr", "4c", 0.0093, 0.25, 0.318], ["Te", "4c", 0.1053, 0.25, 0.5623], ["Te", "4c", 0.3584, 0.25, 0.7509], ["Te", "4c", 0.3922, 0.25, 0.386]], "relaxed_in": "r²SCAN+rVV10", "before_relaxation": {"source": "a calculated one from the Materials Project", "space_group": "Pnma", "cell": {"a": 14.661, "b": 4.097, "c": 11.069}, "sites": [["Na", "4c", 0.2266, 0.25, 0.0505], ["Cu", "4c", 0.4938, 0.25, 0.5912], ["Zr", "4c", 0.0089, 0.25, 0.3175], ["Te", "4c", 0.1035, 0.25, 0.5621], ["Te", "4c", 0.3613, 0.25, 0.7499], ["Te", "4c", 0.394, 0.25, 0.3864]]}}, "notes_on_the_results": {"notes": ["With a gap as narrow as this crystal's, r²SCAN+rVV10 can put the wrong valley lowest, as it does in Ge.", "Through its 7 Te, Na shares faces with 2 Na, edges with 3 Cu and 4 Zr, and corners with 4 Na, 3 Cu and 6 Zr. Through its 4 Te, Cu shares edges with 3 Na, 2 Cu and 2 Zr, and corners with 3 Na, 2 Cu (Cu–Te–Cu 101°) and 1 Zr. Through its 6 Te, Zr shares edges with 4 Na, 2 Cu and 4 Zr, and corners with 6 Na and 1 Cu.", "The relaxed crystal is itself among the listed phases, one from the Materials Project, and the Materials Project or the COD lists a sample in its space group.", "No moments survive from a start with parallel spins.", "The band gap is direct, at Γ.", "With spin–orbit coupling any gap is at most 0.05 eV."], "on_the_method": {"known_error": "On compounds with a large volume per atom in our tests, it missed measured formation enthalpies by 0.06 eV per atom and volumes by 1.7% on average. Its competing phases and elements may have used any of our builds. Put on one zero, their energies agreed within 0.13 meV per atom in nine of ten, but about one magnetic run in fifty ended in another state."}}, "run_times": {"relaxation_and_ground_state": ["r²SCAN+rVV10 single point, 3 runs (24 atoms): from 15 s (20 k-points, light settings) to 37 s (12 k-points, spin-polarised) on 4 vCPUs (AMD EPYC), summing to 73 s.", "r²SCAN+rVV10 single point, 3 runs (24 atoms): from 12 s (20 k-points, spin-polarised, light settings) to 17 s (64 k-points) on 16 vCPUs (AMD EPYC), summing to 44 s.", "r²SCAN+rVV10 relaxation (24 atoms, 36 k-points, 6 steps): 27 s on 16 vCPUs (AMD EPYC).", "r²SCAN+rVV10 single point with band energies, 2 runs (24 atoms, 40 k-points): 9 s (bands at 4 k-points) and 35 s (bands at 74 k-points) on 16 vCPUs (AMD EPYC).", "r²SCAN+rVV10+SOC single point with band energies (24 atoms, 20 k-points, bands at 10 k-points): 28 s on 16 vCPUs (AMD EPYC).", "r²SCAN+rVV10+SOC single point with density of states (24 atoms, 32 k-points, 256-point k-mesh for the density of states): 21 min on 16 vCPUs (AMD EPYC).", "Together these used 6.3 vCPU-hours."]}}